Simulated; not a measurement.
{"formula": "FePt", "space_group": "P4/mmm", "property": "vacancy", "of": {"defect": "Fe vacancy", "charge": 0}, "method": {"name": "r²SCAN supercell, relaxed in a fixed cell", "program": "dft", "known_error": "In 25 pure metals the vacancy's energy was 0.3 eV from the measured one on average and up to 1.1 eV off; no alloy or metallic compound was checked, and of magnetic compounds only two oxides, whose O vacancies were 0.3 and 0.9 eV too high."}, "notes": ["It is in a ferromagnetic supercell of 64 atoms that repeats every 10.7 Å.", "In the compound the chemical potential of Fe is at most its element's, and wherever it is lower, the vacancy costs less by as much.", "The values leave out spin–orbit coupling.", "The remaining notes are on the crystal's structure and ground state.", "r²SCAN can give a metal moments that are too large, or that the real one lacks, and can choose the wrong order."], "structure": {"cell": {"a": 2.732, "c": 3.726}, "sites": [["Fe", "1a", 0, 0, 0], ["Pt", "1d", 0.5, 0.5, 0.5]], "relaxed_in": "r²SCAN", "starting_structure": "a measured one from the Crystallography Open Database"}, "values": {"formation_energy_with_its_atom_put_in_its_element_eV": 1.49, "the_same_with_no_atom_moved_eV": 1.72, "element_as": "ferromagnetic bcc Fe (space group Im-3m)", "change_of_net_moment_muB": -1.9}, "ground_state": {"method": "r²SCAN", "program": "dft", "energy_above_hull_meV_per_atom": 0, "magnetic_order": "ferromagnetic"}, "notes_on_the_results": {"notes": ["Relaxing moves the nearest atoms: 8 Pt by 0.02 Å outwards on average; 4 Fe by 0.17 Å inwards on average.", "A learned potential (PET-OMat) gave DFT its first guess, and found no other low minimum by pushing the atoms around this vacancy."]}, "run_times": {"this_property": ["The learned potential PET-OMat, relaxations of a supercell with a vacancy (63 atoms, 1 defect position): 33 s on 16 vCPUs (AMD EPYC).", "r²SCAN relaxation in a fixed cell, 2 runs (16 k-points, spin-polarised): 5.3 min (64 atoms, 4 steps) and 26 min (63 atoms, 8 steps) on 16 vCPUs.", "r²SCAN single point, 2 runs (2 atoms, spin-polarised): 5 s (512 k-points) and 27 s (6,144 k-points) on 4 vCPUs (Intel Xeon).", "r²SCAN single point, 3 runs (spin-polarised): from 2.3 min (63 atoms, 16 k-points) to 29 min (63 atoms, 192 k-points) on 16 vCPUs, summing to 52 min.", "Together these used 22 vCPU-hours.", "Its runs, timed or not, include those on the perfect crystal, but not any shared ones behind its element's energy."]}}